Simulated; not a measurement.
{"formula": "CeYO2I2", "space_group": "P4mm", "property": "Bader charges", "method": {"name": "r²SCAN+rVV10, with Bader's analysis of the density", "program": "our DFT code", "known_error": "In our tests on over 100 crystals, our DFT code's and VASP's mean charges of an element differed by 0.01 e in the median, and by about 0.3 e at most, in perchlorates, where our DFT code's match a calculation with all the electrons."}, "notes": ["A Bader charge is not an oxidation state: in a salt it's usually smaller, and in an alloy it also counts how the atoms share the space.", "Our own script averages the atoms' charges, and gives any maximum of the density on a bond between two like atoms of a non-metal or metalloid to those atoms.", "The values leave out spin–orbit coupling.", "The remaining notes are on the crystal's structure and ground state.", "r²SCAN leaves the 4f electron of trivalent Ce at the Fermi level, which can make an insulator a metal. A partly filled 4f shell has several states in r²SCAN, and a calculation can end in one that is up to 0.1 eV per atom above the lowest.", "Beside the open 4f shell of trivalent Ce, Eu or Yb, the gap in r²SCAN+rVV10 usually opens at the 4f levels, and was 4 to 8 times too narrow in our tests on five oxides.", "r²SCAN+rVV10 can choose the wrong magnetic order, or give one to a crystal that really has none."], "caution": "The crystal's structure or ground state is in some doubt; see the notes after the results.", "values": {"mean_charges_e": {"Ce": 2.02, "Y": 2.17, "O": -1.38, "I": -0.71}, "mean_basin_volumes_Å3": {"Ce": 18.8, "Y": 14.2, "O": 13.0, "I": 44.4}}, "structure": {"cell": {"a": 4.011, "c": 9.192}, "sites": [["Ce", "1a", 0, 0, 0], ["Y", "1b", 0.5, 0.5, 0.2459], ["O", "2c", 0.5, 0, 0.132], ["I", "1a", 0, 0, 0.4502], ["I", "1b", 0.5, 0.5, 0.7944]], "relaxed_in": "r²SCAN+rVV10", "starting_structure": "a calculated one from the Open Quantum Materials Database"}, "ground_state": {"method": "r²SCAN+rVV10", "program": "our DFT code", "energy_above_hull_meV_per_atom": 14, "magnetic_order": "antiferromagnetic", "kind_of_order_is_decided_in_this_method": false}, "notes_on_the_results": {"notes": ["The remaining notes are on the crystal's structure and ground state.", "The magnetic order is undecided, since the lowest states are too close to rank with confidence."]}, "run_times": {"this_property": ["Our DFT code, r²SCAN+rVV10 single point with Bader charges (12 atoms, 128 k-points, spin-polarised): 34 s on 16 vCPUs (Intel Xeon)."]}}